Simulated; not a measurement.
{"formula": "Cs5AsSe4Cl2", "space_group": "Amm2", "property": "orbital make-up of the electronic states", "method": {"name": "r²SCAN+rVV10, with Löwdin's projections of the states", "program": "our DFT code", "known_error": "In our tests on 61 crystals, our DFT code and VASP agreed within 0.05 eV on a centre and 1 point on a share nine times in ten, but another choice of orbitals often changes a share by 10 to 60% of itself, and typically moves a centre by 0.1 eV, or by 0.3 for an early metal's d and 0.7 for a metal's p."}, "notes": ["Our DFT code projects the states on free atoms' orbitals, made orthogonal by Löwdin's method, and our own script averages over energy, so counts and shares are approximate.", "A shell's centre is the mean energy of the middle 80% of its filled states, over all its element's atoms, and its marks are the means around their 10% and 90% points. Its count includes its share of the bonds, so a formally empty shell has one too.", "Energies are from the valence-band top, and states are counted down to −17 eV. A shell may have gaps between its marks, so its centre is a mean and needn't be a level. Weight in a distant band can pull a mark far out, and the centre too.", "The shares of the highest filled and the lowest empty state are means over any states that are degenerate with them. Those within 0.3 eV can differ, since a flatter band nearby can outweigh that state.", "The rest of the states lies in shells that aren't named, such as most elements' outer s, or in no orbital, as between the atoms. Most metals' empty p shells aren't projected on, so their neighbours' counts and shares take in part of that weight.", "The empty d shell of Cs isn't projected on, so the other atoms' shares take in part of that weight.", "These states are calculated without spin–orbit coupling, which would split Cs 5p and Se 4p.", "The remaining notes are on the crystal's structure and ground state.", "The gap in r²SCAN+rVV10 is typically 20 to 30% too narrow, by our tests."], "values": {"filled_shells": {"Cs 5p": {"electrons_per_atom": 6.0, "centre_eV": -8.05, "lower_mark_eV": -8.4, "upper_mark_eV": -7.8}, "As 4s": {"electrons_per_atom": 1.5, "centre_eV": -12.16, "lower_mark_eV": -14.4, "upper_mark_eV": -8.1}, "As 4p": {"electrons_per_atom": 2.8, "centre_eV": null, "lower_mark_eV": null, "upper_mark_eV": -3.6}, "Se 4p": {"electrons_per_atom": 4.8, "centre_eV": -1.19, "lower_mark_eV": null, "upper_mark_eV": -0.2}, "Cl 3p": {"electrons_per_atom": 5.8, "centre_eV": -2.36, "lower_mark_eV": -2.6, "upper_mark_eV": -2.1}}, "shares_within_0.3_eV_of_the_valence_band_top_percent": {"Se 4p": 96, "the rest": 3}, "shares_within_0.3_eV_of_the_conduction_band_bottom_percent": {"Se 4p": 64, "As 4s": 22, "the rest": 13}, "shares_of_the_highest_filled_state_percent": {"Se 4p": 97, "the rest": 2}, "shares_of_the_lowest_empty_state_percent": {"Se 4p": 63, "As 4s": 22, "the rest": 15}}, "structure": {"cell": {"a": 10.573, "b": 11.258, "c": 8.307}, "sites": [["Cs", "2a", 0, 0, 0], ["Cs", "8f", 0.2534, 0.1864, 0.4963], ["As", "2b", 0.5, 0, 0.0292], ["Se", "4c", 0.3198, 0, 0.8672], ["Se", "4e", 0.5, 0.1656, 0.1941], ["Cl", "4d", 0, 0.247, 0.2472]], "relaxed_in": "r²SCAN+rVV10", "starting_structure": "a calculated one from the Alexandria database"}, "ground_state": {"method": "r²SCAN+rVV10", "program": "our DFT code", "energy_above_hull_meV_per_atom": 81, "magnetic_order": "none"}, "notes_on_the_results": {"notes": ["Part of As 4p lies far down, among the s bands, which pull its lower mark down to −11.9 eV, and can pull its centre too, which comes out at −5.41 eV, so neither is given as a value.", "Part of Se 4p lies far down, among the s bands, which pull its lower mark down to −4.4 eV, so that isn't given as a value.", "The highest energy at which Cs 5p holds most of the states is −7.56 eV, and the next band begins 3.65 eV above that."]}, "run_times": {"this_property": ["Our DFT code, r²SCAN+rVV10 single point with density of states (12 atoms, 48 k-points, 486-point k-mesh for the density of states): 1.9 min on 16 vCPUs (Intel Xeon)."]}}